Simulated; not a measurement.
{"formula": "Na3Sc2V3O12", "space_group": "Ia-3d", "property": "refractive index and optical absorption", "method": {"name": "r²SCAN by independent particles, moved to HSE06's gap, without excitons, local fields, phonons or spin–orbit coupling", "program": "dft", "known_error": "In our tests on 54 crystals with direct gaps over 1.2 eV, it missed the refractive index measured below the gap by 3% on average, while Abbe numbers were about a quarter too high, and absorption near the edge was often only half the measured."}, "notes": ["The onsets share the error of HSE06's gap. In our tests on 35 oxides of early transition metals to which it gave over 4 eV, HSE06's gap was always wider than the measured one, mostly an edge of absorption, by 1.0 eV on average.", "The remaining notes are on the crystal's structure and ground state.", "In a chromate or an alkali metal's vanadate, the gap in r²SCAN can be too wide, as four were by 15 to 23% in our tests."], "values": {"refractive_index_at_long_wavelengths": 1.98, "electronic_permittivity": 3.94, "refractive_index_at_589_nm": 2.04, "abbe_number": 25, "onset_of_direct_absorption_at_1_per_μm_eV": 4.96, "onset_above_band_gap_eV": 0.15, "onset_of_direct_absorption_at_10_per_μm_eV": 5.07, "direct_absorption_at_589_nm_per_μm": 0, "efficiency_of_an_ideal_solar_cell_0.5_μm_thick_by_direct_absorption_percent": 0.0}, "structure": {"cell": {"a": 12.572}, "sites": [["Na", "24c", 0.125, 0, 0.25], ["Sc", "16a", 0, 0, 0], ["V", "24d", 0.375, 0, 0.25], ["O", "96h", 0.041, 0.0487, 0.6543]], "relaxed_in": "r²SCAN", "starting_structure": "a calculated one from the Materials Project"}, "ground_state": {"method": "r²SCAN", "program": "dft", "energy_above_hull_meV_per_atom": 0, "magnetic_order": "none"}, "notes_on_the_results": {"notes": ["Every transition is moved up by 1.21 eV, which makes the least direct gap 4.80 eV, as in HSE06. That is also its band gap.", "The transition across r²SCAN's least direct gap, at Γ, is forbidden or nearly so: its Kane energy 2|p|²/m is under 0.01 eV. The first transition at that point whose mean Kane energy is 1 eV or more lies 0.24 eV higher.", "Up to 12 eV, the mean ε₂, smoothed by 0.1 eV, has peaks of 7.1 at 5.6 eV and 5.8 at 8.5 eV."]}, "run_times": {"this_property": ["HSE06 single point with band energies (80 atoms, 2×2×2 k-mesh, bands at 1 k-point): 50 s on 32 vCPUs (Intel Xeon).", "r²SCAN single point with independent-particle optics (80 atoms, 3×3×3 k-mesh, 640 bands, k·p interpolation between the k-points): 57 s on 16 vCPUs (AMD EPYC).", "r²SCAN single point with independent-particle optics (80 atoms, 3×3×3 k-mesh, 1 k-point for the optics, 230 empty bands): 52 s on 16 vCPUs (AMD EPYC).", "Together these used 56 vCPU-minutes."]}}